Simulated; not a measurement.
{"material": "amorphous SiO₂/largely crystalline HfO₂ with an oxide layer of 75% Be and 25% Th", "family": "dipole layers between amorphous silica and largely crystalline hafnia", "design": {"dopant": "Be", "codopant": "Th", "share": 25}, "added_cations_1e14_per_cm2": {"Be": 5.44, "Th": 1.81}, "method": "Learned potentials made this structure. NEP89 quenched the two films, and PET-MAD relaxed them, and then, with every mass set to 25 u, melted the middle of the stack at 5000 K, held it at 3200 K for 4.5 ps, cooled it to 1400 K in 9 ps and then to 100 K, and relaxed it. r²SCAN at 500 eV (PAW, Γ point, dipole correction) then relaxed it for up to 12 steps, towards 0.12 eV/Å. Atoms tagged 0 stayed where the potentials put them, and those tagged 2 moved as one body. The undoped stacks' and crystalline oxides' values were calculated beforehand in the DFT code, with the same PAW files. A threshold shift is the vacuum step of a blank, which is the same stack with a layer of HfO₂, less this stack's.", "check_against_measurements": "This method missed its check: for six elements, differences between mean shifts were 0.32 V off, where 0.25 was allowed and predicting no change gives 0.44. That supports a large change's direction, and not its size. The other quantities are unchecked. No measured shift was compared for Be. No measured shift was compared for Th.", "limits": "There is no silicon channel, gate metal or fixed charge, and the layer was put at the interface by hand. The potentials have no explicit long-range electrostatics. PET-MAD's energies favour large dipoles more than r²SCAN's do, so it probably exaggerates differences between layers. The slab's free faces can set its gap. The melt's height is fixed by an assumed volume for each oxide, which the added thickness mostly repeats.", "note": "This is one small glass. Its step scatters from glass to glass by 0.6 to 1.2 V, depending on the layer, so only the mean of many is a prediction. A state's shares are as the DFT code divides it among the atoms, and another division would give other shares.", "zero_of_the_shifts": "The blank only adds HfO₂ to HfO₂, which should shift nothing, yet its vacuum step lies 0.26 ± 0.05 V from that of the stack with no layer, for an unknown cause. So the zero of these shifts is unsure by about that much, and those from the blank were mostly more negative than the measured ones. This layer's mean shift is negative from the blank and positive from the stack with no layer, so the calculation doesn't show which way it moves a threshold.", "threshold_shift_of_all_cells_V": {"mean": -0.109, "standard_error": 0.065, "cells": 127, "mean_from_the_stack_with_no_layer": 0.157}, "r2SCAN": {"vacuum_step_hafnia_less_silica_eV": -1.489, "slab_gap_eV": 3.793, "highest_filled_state_shares": {"O": 0.95, "Si": 0.02, "Hf": 0.0, "Be": 0.02, "Th": 0.0}, "lowest_empty_state_shares": {"O": 0.39, "Si": 0.0, "Hf": 0.6, "Be": 0.0, "Th": 0.0}, "threshold_shift_V": -0.129, "largest_force_left_eV_per_angstrom": 0.087, "dopants": {"Be": {"effective_coordination_number": 3.06, "oxygen_bond_angstrom": 1.555, "share_of_its_oxygens_on_Si": 0.71, "share_of_its_oxygens_on_Hf": 0.29}, "Th": {"effective_coordination_number": 5.01, "oxygen_bond_angstrom": 2.327, "share_of_its_oxygens_on_Si": 0.4, "share_of_its_oxygens_on_Hf": 0.6}}, "Si_O_Si_bridges": 40, "oxygens_on_one_Si": 16, "O_O_bonds": 0}, "structure_from_the_learned_potentials": {"cell_angstrom": [10.5, 10.5, 28.0], "elements": "O O O O O O Si Si O Si Si O Si Si O O O Si O O O O O Si O Si O O O O O O Si O O Si Si Si O Si O O O O Si O O O Si O O Si Si Si O Si O O O Si O Si O O O Si O O O Si O O O Hf O Hf O O Hf O O O O O Hf Hf O O O O O O Hf O Hf O O O O Hf O O O O O O Hf Hf Hf Hf O O Hf O O O Hf Hf O O O Hf O O O Hf Hf Hf O Hf O O O Hf Hf O O Hf O O O O O Hf O O O Be O O O Be Th Be Be Be O O O Th Be O", "tags": "010010110101110000001111100001100101110110010101000011100010001111111111211221122212122212112112111122211112121122222122212122222121121112112111111111111111111111", "positions_angstrom": [[6.141, 8.973, 7.304], [10.392, 4.982, 13.137], [9.391, 1.949, 9.064], [10.166, 5.298, 6.258], [1.362, 7.937, 9.888], [6.963, 2.756, 8.417], [8.302, 3.212, 9.254], [3.389, 5.177, 14.463], [1.742, 6.793, 5.486], [4.365, 10.368, 10.366], [8.683, 5.002, 6.864], [8.579, 0.398, 11.088], [7.328, 3.386, 12.394], [2.704, 7.811, 10.84], [5.403, 3.307, 6.459], [3.148, 7.397, 7.663], [1.824, 9.548, 7.987], [3.17, 6.574, 6.258], [3.683, 3.306, 8.437], [4.172, 9.455, 9.054], [5.838, 10.446, 10.96], [0.818, 2.566, 13.126], [8.777, 6.577, 11.864], [3.687, 3.0, 10.037], [3.808, 6.748, 10.249], [0.199, 6.823, 6.009], [8.494, 9.266, 6.58], [4.538, 7.1, 5.53], [6.724, 8.22, 5.009], [3.999, 1.409, 10.138], [2.806, 4.52, 13.083], [7.877, 6.436, 6.643], [0.592, 8.653, 8.574], [2.351, 3.116, 10.953], [10.077, 9.801, 9.058], [9.026, 0.43, 9.523], [9.619, 6.352, 13.241], [8.978, 6.406, 15.995], [7.638, 0.006, 8.819], [7.303, 7.079, 11.529], [8.454, 6.282, 14.502], [3.407, 5.007, 6.51], [8.854, 4.558, 8.438], [4.899, 5.656, 14.322], [5.357, 8.448, 5.947], [8.629, 3.023, 13.388], [4.016, 9.436, 6.29], [8.746, 7.751, 16.898], [8.147, 7.855, 5.798], [7.968, 3.675, 6.179], [6.979, 1.038, 6.471], [7.304, 10.127, 7.292], [6.17, 8.821, 13.834], [5.015, 5.666, 9.933], [7.185, 9.882, 13.102], [4.506, 4.257, 7.426], [0.11, 7.644, 7.41], [5.345, 5.358, 8.339], [7.518, 8.528, 10.857], [3.329, 9.028, 7.738], [9.567, 7.525, 5.03], [6.842, 2.643, 6.807], [7.908, 3.342, 10.82], [6.423, 7.368, 12.953], [3.364, 9.389, 11.272], [7.288, 9.991, 11.498], [4.684, 4.194, 10.583], [2.462, 7.518, 12.392], [6.392, 6.276, 10.477], [2.285, 3.078, 12.591], [10.495, 7.616, 13.618], [4.665, 9.284, 13.648], [10.358, 3.541, 22.989], [3.405, 9.304, 17.563], [10.304, 7.77, 18.972], [10.356, 10.232, 21.464], [5.107, 9.114, 21.176], [6.905, 5.223, 19.304], [5.057, 6.661, 18.849], [5.106, 6.392, 20.977], [5.107, 3.862, 21.167], [6.855, 3.542, 22.986], [7.058, 2.492, 18.709], [8.606, 9.117, 21.171], [5.15, 1.322, 18.855], [6.857, 4.98, 21.457], [10.359, 6.348, 22.929], [10.354, 1.098, 22.941], [6.812, 0.02, 19.393], [1.606, 9.112, 21.172], [5.258, 10.474, 17.361], [3.393, 5.266, 19.346], [1.606, 7.64, 22.561], [3.346, 2.495, 19.105], [3.402, 3.941, 17.63], [8.608, 3.867, 21.175], [10.4, 9.975, 15.578], [1.593, 0.019, 17.441], [8.498, 10.304, 17.445], [6.765, 9.102, 17.289], [5.114, 1.141, 20.98], [8.607, 6.394, 20.974], [3.354, 8.788, 22.991], [6.933, 7.747, 18.845], [1.634, 7.951, 17.087], [1.978, 9.508, 13.704], [6.666, 3.985, 17.427], [1.607, 2.393, 22.566], [8.604, 6.566, 18.898], [5.106, 7.641, 22.564], [10.309, 5.208, 19.172], [3.463, 0.571, 15.695], [10.359, 4.978, 21.458], [3.357, 6.345, 22.933], [1.611, 6.389, 20.975], [10.355, 8.789, 22.988], [3.357, 10.226, 21.463], [10.374, 9.295, 17.412], [6.856, 6.348, 22.932], [6.857, 8.79, 22.99], [8.608, 1.146, 20.98], [1.543, 1.445, 18.851], [1.609, 3.86, 21.171], [8.315, 5.317, 17.106], [3.358, 3.539, 22.988], [3.358, 4.978, 21.458], [8.606, 7.644, 22.559], [5.108, 2.394, 22.562], [3.359, 1.097, 22.932], [8.582, 1.15, 18.924], [1.603, 1.14, 20.983], [9.721, 3.116, 15.806], [0.004, 5.944, 16.136], [6.857, 10.232, 21.465], [0.089, 4.033, 17.295], [10.372, 0.002, 19.306], [1.677, 2.772, 17.215], [8.607, 2.394, 22.566], [3.276, 7.84, 19.091], [1.856, 5.341, 17.385], [6.861, 1.099, 22.94], [4.946, 7.99, 17.288], [5.028, 2.659, 17.235], [1.594, 6.708, 18.893], [5.084, 5.233, 17.407], [7.042, 3.158, 15.625], [6.164, 2.369, 12.89], [6.071, 5.838, 13.483], [6.676, 8.758, 15.348], [2.455, 6.355, 14.994], [3.434, 10.487, 19.251], [1.53, 6.518, 16.158], [1.42, 0.807, 14.868], [10.114, 3.534, 13.194], [1.388, 8.072, 13.41], [3.302, 9.081, 12.964], [6.877, 4.89, 12.667], [3.504, 3.836, 15.48], [3.198, 1.909, 13.306], [4.956, 1.979, 14.767], [8.441, 3.066, 14.966], [10.145, 2.49, 18.665]]}, "structure_after_r2SCAN": {"cell_angstrom": [10.5, 10.5, 28.0], "elements": "O O O O O O Si Si O Si Si O Si Si O O O Si O O O O O Si O Si O O O O O O Si O O Si Si Si O Si O O O O Si O O O Si O O Si Si Si O Si O O O Si O Si O O O Si O O O Si O O O Hf O Hf O O Hf O O O O O Hf Hf O O O O O O Hf O Hf O O O O Hf O O O O O O Hf Hf Hf Hf O O Hf O O O Hf Hf O O O Hf O O O Hf Hf Hf O Hf O O O Hf Hf O O Hf O O O O O Hf O O O Be O O O Be Th Be Be Be O O O Th Be O", "tags": "010010110101110000001111100001100101110110010101000011100010001111111111211221122212122212112112111122211112121122222122212122222121121112112111111111111111111111", "positions_angstrom": [[6.141, 8.973, 7.304], [10.371, 4.795, 12.977], [9.391, 1.949, 9.064], [10.166, 5.298, 6.258], [1.374, 7.932, 9.88], [6.963, 2.756, 8.417], [8.304, 3.206, 9.246], [3.423, 5.045, 14.382], [1.742, 6.793, 5.486], [4.39, 10.337, 10.376], [8.683, 5.002, 6.864], [8.59, 0.374, 11.09], [7.319, 3.242, 12.373], [2.722, 7.786, 10.814], [5.403, 3.307, 6.459], [3.148, 7.397, 7.663], [1.824, 9.548, 7.987], [3.17, 6.574, 6.258], [3.683, 3.306, 8.437], [4.172, 9.455, 9.054], [5.857, 10.335, 10.982], [0.828, 2.4, 13.077], [8.793, 6.435, 11.746], [3.711, 2.963, 10.025], [3.836, 6.753, 10.205], [0.199, 6.823, 6.009], [8.494, 9.266, 6.58], [4.538, 7.1, 5.53], [6.724, 8.22, 5.009], [4.119, 1.394, 10.122], [2.827, 4.349, 13.028], [7.877, 6.436, 6.643], [0.592, 8.653, 8.574], [2.36, 2.962, 10.927], [10.077, 9.801, 9.058], [9.029, 0.431, 9.522], [9.635, 6.182, 13.118], [8.973, 6.198, 15.871], [7.638, 0.006, 8.819], [7.352, 7.03, 11.453], [8.469, 6.124, 14.369], [3.407, 5.007, 6.51], [8.854, 4.558, 8.438], [4.887, 5.641, 14.222], [5.357, 8.448, 5.947], [8.632, 2.83, 13.332], [4.016, 9.436, 6.29], [8.749, 7.521, 16.804], [8.147, 7.855, 5.798], [7.968, 3.675, 6.179], [6.979, 1.038, 6.471], [7.304, 10.127, 7.292], [6.218, 8.686, 13.782], [5.015, 5.645, 9.926], [7.238, 9.774, 13.094], [4.506, 4.257, 7.426], [0.11, 7.644, 7.41], [5.345, 5.358, 8.339], [7.603, 8.485, 10.818], [3.329, 9.028, 7.738], [9.567, 7.525, 5.03], [6.842, 2.643, 6.807], [7.898, 3.273, 10.806], [6.473, 7.27, 12.877], [3.365, 9.368, 11.276], [7.327, 9.928, 11.49], [4.66, 4.186, 10.587], [2.521, 7.422, 12.352], [6.411, 6.219, 10.453], [2.302, 2.905, 12.565], [10.528, 7.43, 13.501], [4.715, 9.183, 13.616], [10.36, 3.314, 22.849], [3.428, 9.258, 17.258], [10.293, 7.551, 18.875], [10.358, 10.004, 21.324], [5.109, 8.886, 21.036], [6.962, 4.958, 19.179], [4.996, 6.526, 18.718], [5.108, 6.164, 20.837], [5.109, 3.634, 21.027], [6.856, 3.314, 22.846], [7.056, 2.268, 18.596], [8.608, 8.889, 21.031], [5.164, 1.13, 18.72], [6.858, 4.752, 21.317], [10.361, 6.12, 22.789], [10.356, 0.87, 22.8], [6.806, -0.225, 19.248], [1.607, 8.884, 21.032], [5.366, 10.378, 17.144], [3.386, 5.067, 19.222], [1.608, 7.412, 22.421], [3.338, 2.302, 18.995], [3.406, 3.77, 17.528], [8.609, 3.639, 21.035], [10.336, 9.749, 15.464], [1.518, -0.164, 17.318], [8.505, 10.108, 17.329], [6.79, 8.914, 17.224], [5.116, 0.913, 20.84], [8.608, 6.166, 20.834], [3.355, 8.56, 22.851], [6.911, 7.502, 18.726], [1.587, 7.754, 16.936], [1.991, 9.345, 13.711], [6.66, 3.798, 17.346], [1.608, 2.165, 22.425], [8.6, 6.326, 18.765], [5.108, 7.413, 22.424], [10.287, 4.971, 19.028], [3.396, 0.252, 15.694], [10.36, 4.75, 21.318], [3.359, 6.117, 22.793], [1.613, 6.161, 20.835], [10.357, 8.561, 22.848], [3.358, 9.998, 21.323], [10.363, 9.068, 17.305], [6.858, 6.12, 22.792], [6.859, 8.562, 22.849], [8.609, 0.919, 20.84], [1.542, 1.252, 18.724], [1.61, 3.632, 21.031], [8.302, 5.086, 16.943], [3.36, 3.311, 22.848], [3.359, 4.75, 21.318], [8.608, 7.416, 22.419], [5.11, 2.166, 22.422], [3.361, 0.869, 22.792], [8.59, 0.947, 18.796], [1.604, 0.912, 20.842], [9.756, 2.842, 15.694], [-0.009, 5.717, 16.002], [6.859, 10.004, 21.324], [0.1, 3.83, 17.169], [10.359, -0.211, 19.195], [1.698, 2.577, 17.08], [8.609, 2.166, 22.426], [3.25, 7.643, 18.948], [1.855, 5.154, 17.259], [6.863, 0.872, 22.8], [4.927, 7.889, 17.176], [5.018, 2.495, 17.143], [1.604, 6.538, 18.762], [5.096, 5.076, 17.308], [7.052, 2.878, 15.56], [6.164, 2.197, 12.848], [6.094, 5.737, 13.417], [6.723, 8.548, 15.281], [2.431, 6.188, 14.889], [3.469, 10.292, 19.032], [1.499, 6.329, 16.049], [1.315, 0.627, 14.834], [10.107, 3.353, 13.127], [1.427, 7.903, 13.381], [3.323, 8.982, 12.961], [6.874, 4.728, 12.678], [3.586, 3.704, 15.389], [3.216, 1.742, 13.292], [4.981, 1.729, 14.721], [8.445, 2.81, 14.899], [10.156, 2.272, 18.525]]}, "run_times": ["melt and quench of 2 cells with the learned potential PET-MAD, 64 runs (162 atoms): 2,350 to 7,315 s each on 4 vCPUs (AMD EPYC, Intel Xeon).", "r²SCAN relaxation, 128 runs (162 atoms): 141 to 1,270 s each on 16 vCPUs (AMD EPYC, Intel Xeon).", "HSE06 single point, 4 runs (162 atoms): 645 to 1,052 s each on 16 vCPUs (AMD EPYC, Intel Xeon)."]}